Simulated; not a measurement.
{"formula": "K2CePuO4", "space_group": "P2/m", "property": "electric field gradients and quadrupole couplings", "method": {"name": "r²SCAN+U (U = 1 eV on Ce and 1 eV on Pu)", "program": "dft", "known_error": "In our tests on 74 crystals, none a known magnet or with a U, 83 quadrupole couplings lay typically 10% from the measured ones, but small ones can be far off, and in four salts with nearly degenerate d orbitals Fe's Mössbauer splittings were mostly 1.6 to 3 times too large."}, "notes": ["The gradients are for atoms at rest. Vzz is the tensor's principal value of largest size. A coupling is the size of eQVzz/h, for the isotope's tabulated quadrupole moment Q (Stone, IAEA, INDC(NDS)-0833, 2021). A site's number counts its element's sites in the structure's order.", "Spin–orbit coupling is left out, which can move the gradients at and beside Ce and Pu. In our tests it moved some heavy elements' by next to nothing, and Bi's in Bi₂Se₃ by over half.", "The gradients are those of the magnetic state, whose order, uneven filling of the orbitals or slight distortion can give a site a gradient or an asymmetry that the structure's symmetry forbids. Where it makes a site's atoms differ, the largest is given. An NQR line leaves out the hyperfine field of that order, which would split it.", "The remaining notes are on the crystal's structure and ground state.", "In our tests on UO₂, CeO₂ and CeF₃, the gap in r²SCAN+U was about 1 to 3 eV too narrow (against the measured gaps in Chen and Kaltsoyannis, J. Phys. Chem. C 126, 11426, 2022; Lukens et al., Chemical Science, 2023; and Itoh et al., Journal of Luminescence, 2009).", "r²SCAN+U can choose the wrong magnetic order, or give one to a crystal that really has none."], "caution": "The crystal's structure or ground state is in some doubt; see the notes after the results.", "values": {"sites": {"K1": {"Vzz_1e21_V_per_m2": -2.46, "asymmetry": 0.1, "Vzz_axis": "at 47° to its shortest bond (to O)", "isotope": "39K", "quadrupole_coupling_size_MHz": 3.58, "highest_NQR_line_MHz": 1.8}, "K2": {"Vzz_1e21_V_per_m2": -2.65, "asymmetry": 0.12, "Vzz_axis": "at 47° to its shortest bond (to O)", "isotope": "39K", "quadrupole_coupling_size_MHz": 3.86, "highest_NQR_line_MHz": 1.93}, "Ce": {"Vzz_1e21_V_per_m2": null}, "Pu": {"Vzz_1e21_V_per_m2": null}, "O1": {"Vzz_1e21_V_per_m2": 1.1, "asymmetry": 0.38, "isotope": "17O", "quadrupole_coupling_size_MHz": 0.684, "highest_NQR_line_MHz": 0.2}, "O2": {"Vzz_1e21_V_per_m2": -1.01, "asymmetry": 0.53, "isotope": "17O", "quadrupole_coupling_size_MHz": 0.626, "highest_NQR_line_MHz": 0.179}}}, "structure": {"cell": {"a": 6.309, "b": 3.625, "c": 6.559, "beta": 108.89}, "sites": [["K", "1a", 0, 0, 0], ["K", "1e", 0.5, 0.5, 0], ["Ce", "1f", 0, 0.5, 0.5], ["Pu", "1g", 0.5, 0, 0.5], ["O", "2m", 0.2331, 0, 0.6929], ["O", "2n", 0.2725, 0.5, 0.3096]], "relaxed_in": "r²SCAN+U (U = 1 eV on Ce and 1 eV on Pu)", "starting_structure": "a calculated one from the Alexandria database"}, "ground_state": {"method": "r²SCAN+U", "program": "dft", "energy_above_hull_meV_per_atom": 0, "magnetic_order": "ferromagnetic", "kind_of_order_is_decided_in_this_method": false}, "notes_on_the_results": {"notes": ["In 10²¹ V/m², Vzz comes out as +16.3 (asymmetry 0.05) at Ce and +38.7 (asymmetry 0.15) at Pu. That isn't given as a value, since the f shell may be partly filled, and this calculation can't be relied on for which of its orbitals are filled.", "The remaining notes are on the crystal's structure and ground state.", "The ground state's moments on plutonium are the spins alone, without the orbital moments that spin–orbit coupling brings. The real moments on plutonium, and their order, may be quite different, or they may vanish.", "The magnetic order is undecided, since the lowest states are too close to rank with confidence.", "The gap depends on the order: in r²SCAN+U and on the same k-points, another state, with opposed spins and no net moment, has a gap that is 0.14 eV wider.", "The electrons with a U may settle in several states, and this is the lowest that a search found in this cell."]}, "run_times": {"this_property": ["r²SCAN+U single point with electric field gradients (8 atoms, 288 k-points, spin-polarised): 2.4 min on 16 vCPUs (Intel Xeon)."]}}